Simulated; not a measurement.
{"formula": "K4LiCe3Se8", "space_group": "R-3m", "property": "relaxed structure and formation energy", "method": {"name": "r²SCAN+rVV10", "program": "dft", "known_error": "On compounds with a large volume per atom in our tests, it missed measured formation enthalpies by 0.06 eV per atom and volumes by 1.7% on average. Its competing phases and elements may have used any of our builds. Put on one zero, their energies agreed within 0.13 meV per atom in nine of ten, but about one magnetic run in fifty ended in another state."}, "notes": ["A learned potential took the relaxation's first steps, and DFT finished it. No distortion of lower symmetry was looked for, except any that an order of spins or orbitals brings, so the crystal may be unstable against one.", "The hull is built from a list of measured and predicted phases of these elements, in the same method. Most of those were relaxed by a learned potential and then loosely by DFT, which in a few left the potential's cell as it was.", "The states at the Fermi level are averaged over about 0.1 eV.", "A label such as K1 counts that element's sites, in the structure's order.", "The formation energy is relative to bcc K, bcc Li, fcc Ce and trigonal Se.", "Our list of phases has no other structure of this formula, so none was compared.", "r²SCAN leaves the 4f electron of trivalent Ce at the Fermi level, which can make an insulator a metal. A partly filled 4f shell has several states in r²SCAN, and a calculation can end in one that is up to 0.1 eV per atom above the lowest.", "r²SCAN+rVV10 can give a metal moments that are too large, or that the real one lacks, and can choose the wrong order.", "The moment on Ce is the spin alone, without the orbital moment, which opposes the spin and is usually larger."], "caution": "Some of these results are doubtful; see the notes after them.", "structure": {"cell": {"a": 8.518, "c": 22.465}, "sites": [["K", "3a", 0, 0, 0], ["K", "9e", 0.5, 0, 0], ["Li", "3b", 0, 0, 0.5], ["Ce", "9d", 0.5, 0, 0.5], ["Se", "6c", 0, 0, 0.2378], ["Se", "18h", 0.1633, 0.8367, 0.0984]], "relaxed_in": "r²SCAN+rVV10", "before_relaxation": {"source": "a calculated one from the Alexandria database", "space_group": "R-3m", "cell": {"a": 8.61, "c": 22.775}, "sites": [["K", "3a", 0, 0, 0], ["K", "9e", 0.5, 0, 0], ["Li", "3b", 0, 0, 0.5], ["Ce", "9d", 0.5, 0, 0.5], ["Se", "6c", 0, 0, 0.2366], ["Se", "18h", 0.1627, 0.8373, 0.0995]]}}, "values": {"formation_energy_eV_per_atom": -1.777, "energy_above_hull_meV_per_atom": 27, "cohesive_energy_eV_per_atom": 4.27, "band_gap_eV": 0.0, "states_at_fermi_level_per_eV_per_atom": 0.92, "unenhanced_sommerfeld_coefficient_mJ_per_K2_per_mol_of_atoms": 2.17, "density_g_per_cm3": 4.29, "volume_Å3_per_atom": 29.41, "magnetic_order": "ferromagnetic", "kind_of_order_is_decided_in_this_method": false, "net_moment_μB_per_formula_unit": 1.0, "dimensions_of_bonding": 3, "is_polar": false, "nearest_neighbours_Å": {"Ce–Se": 2.88, "Li–Se": 2.94, "K–Se": 3.26}, "neighbours": {"K1": "6 Se at 3.27 Å [KSe₆ octahedron, angles 79 to 101°]", "K2": "6 Se (2 at 3.26 and 4 at 3.32 Å) [KSe₆ octahedron, angles 81 to 99°]", "Li": "6 Se at 2.94 Å [LiSe₆ octahedron, angles 85 to 95°]", "Ce": "6 Se (4 at 2.88 and 2 at 2.93 Å) [CeSe₆ octahedron, angles 86 to 94°]", "Se1": "3 Ce at 2.93 Å and 3 K at 3.26 Å", "Se2": "2 Ce at 2.88 Å, 1 Li at 2.94 Å and 3 K (1 at 3.27 and 2 at 3.32 Å)"}, "lowest_mixture_of_other_formulas": [{"formula": "KCeSe2", "space_group": "R-3m", "share_of_atoms": 0.375, "formation_energy_eV_per_atom": -2.028, "structure_is_by_analogy": true}, {"formula": "K2Li2CeSe4", "space_group": "C2/m", "share_of_atoms": 0.281, "formation_energy_eV_per_atom": -1.633, "structure_is_from": "Alexandria"}, {"formula": "K2CeSe3", "space_group": "C2/m", "share_of_atoms": 0.25, "formation_energy_eV_per_atom": -1.741, "structure_is_from": "Alexandria"}, {"formula": "KCe2Se6", "space_group": "Immm", "share_of_atoms": 0.094, "formation_energy_eV_per_atom": -1.58, "structure_is_by_analogy": true}], "energy_above_that_mixture_meV_per_atom": 27}, "notes_on_the_results": {"notes": ["Through its 6 Se, Li shares edges with 6 Ce. Through its 6 Se, Ce shares edges with 2 Li and 4 Ce. That count leaves out K.", "The magnetic order is undecided, since the lowest states are too close to rank with confidence.", "Any gap is under 0.05 eV. Its Fermi level lies less than 0.1 eV above a gap of about 0.7 eV, with 1 electron between them for every 16 atoms, and less than 0.1 eV below a gap of about 0.4 eV, with 2 holes between them for every 16 atoms."]}, "run_times": {"relaxation_and_ground_state": ["The learned potential PET-MAD, first guess at the structure, which DFT may not use (16 atoms): 17 s on 4 vCPUs (Intel Xeon).", "r²SCAN+rVV10 single point (16 atoms, 25 k-points, spin-polarised): 5.3 min on 4 vCPUs (Intel Xeon).", "r²SCAN+rVV10 single point (32 atoms, 32 k-points, spin-polarised, light settings): 2.4 min on 16 vCPUs (Intel Xeon).", "r²SCAN+rVV10 relaxation, 6 runs (spin-polarised): from 21 s (16 atoms, 108 k-points, 5 steps) to 9.8 min (32 atoms, 256 k-points, 2 steps) on 16 vCPUs, summing to 22 min.", "r²SCAN+rVV10 single point (16 atoms, 4×4×4 k-mesh, light settings): 9 s on 4 vCPUs (AMD EPYC).", "r²SCAN+rVV10 single point, 4 runs (spin-polarised, light settings): from 7 s (16 atoms, 4×4×4 k-mesh) to 81 s (32 atoms, 32 k-points) on 16 vCPUs, summing to 2.5 min.", "r²SCAN+rVV10 single point with band energies, 2 runs (16 atoms, 8×8×8 k-mesh, spin-polarised): 67 s (bands at 66 k-points) and 79 s (bands at 20 k-points) on 16 vCPUs.", "Together these used 8.1 vCPU-hours."]}}